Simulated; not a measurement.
{"material": "amorphous SiO₂/largely crystalline HfO₂ with an oxide layer of 50% Nb and 50% Sn", "family": "dipole layers between amorphous silica and largely crystalline hafnia", "design": {"dopant": "Sn", "codopant": "Nb", "share": 50}, "added_cations_1e14_per_cm2": {"Nb": 3.63, "Sn": 3.63}, "method": "Learned potentials made this structure. NEP89 quenched the two films, and PET-MAD relaxed them, and then, with every mass set to 25 u, melted the middle of the stack at 5000 K, held it at 3200 K for 4.5 ps, cooled it to 1400 K in 9 ps and then to 100 K, and relaxed it. r²SCAN in our DFT code at 500 eV (PAW, Γ point, dipole correction) then relaxed it for up to 12 steps, towards 0.12 eV/Å. Atoms tagged 0 stayed where the potentials put them, and those tagged 2 moved as one body. The undoped stacks' and crystalline oxides' values were calculated beforehand in our DFT code, with the same PAW files. A threshold shift is the vacuum step of a blank, which is the same stack with a layer of HfO₂, less this stack's.", "check_against_measurements": {"summary": "This method missed its check against measured shifts twice. At first, against the stack with no layer, only three of La, Al, Y, Mg and Sc had the right sign, where four were asked. The blank was brought in after that, and Ti, Ta, Sr and three lanthanides were tried, the last with Y standing in for them in the melt. Differences between layers were then 0.32 V off (root mean square), where 0.25 was allowed and predicting no change gives 0.44. Against the blank, ten of the 11 shifts were too negative, and two of the three measured as positive weren't reproduced. The most negative shift was about twice the largest reported for it, and for the four new elements with negative measured shifts, differences were no better than predicting none. So the check supports a large change's direction, and not its size. Most measured doses are unknown, and two values are inferred from abstracts. The other elements, and the gap, thickness and energy, are unchecked.", "properties": {"threshold shift": {"bar": "missed, with differences between layers 0.32 V off, where 0.25 was allowed and predicting no change gives 0.44, and two of three measured positive shifts not reproduced", "least_change_taken_as_resolved": "0.75 V"}}}, "limits": "There is no silicon channel, gate metal or fixed charge, and the layer was put at the interface by hand. The potentials have no explicit long-range electrostatics. PET-MAD's energies favour large dipoles more than r²SCAN's do, so it probably exaggerates differences between layers. The slab's free faces can set its gap. The melt's height is fixed by an assumed volume for each oxide, which the added thickness mostly repeats.", "zero_of_the_shifts": "The blank only adds HfO₂ to HfO₂, which should shift nothing, yet its vacuum step lies 0.26 ± 0.05 V from that of the stack with no layer, for an unknown cause. So the zero of these shifts is unsure by about that much, and those from the blank were mostly more negative than the measured ones. This layer's mean shift is negative from the blank and positive from the stack with no layer, so the calculation doesn't show which way it moves a threshold.", "cells": 119, "threshold_shift_V": {"mean": -0.095, "standard_error": 0.073}, "added_thickness_angstrom": {"mean": 3.035, "standard_error": 0.024}, "slab_gap_r2SCAN_plus_HSE06_opening_eV": {"mean": 3.865, "standard_error": 0.061}, "energy_per_cation_from_crystalline_oxide_eV": {"mean": 0.418, "standard_error": 0.032}, "single_cells_shifts_V": [0.19, 0.01, -0.77, 0.65, -0.87, 0.33, -0.41, 0.56, -0.37, 0.05, -0.22, -1.33, -1.03, -1.44, 0.31, -0.3, 0.49, -0.41, -0.13, 0.71, 0.2, -0.98, -0.27, -1.47, -1.72, -1.39, -0.42, 0.9, -1.05, -1.3, -0.46, 0.73, 0.11, -0.81, -0.89, 0.79, -0.14, -0.88, 1.14, 0.76, 0.76, -0.6, 0.62, 0.68, 1.57, 2.18, -1.07, -0.58, -0.22, 0.38, -0.56, 0.83, -1.26, 0.62, -0.57, -0.05, 0.98, -1.19, 0.38, 0.72, -0.12, 0.14, -0.08, -0.88, 0.09, 0.73, 1.21, 1.15, 0.79, 0.6, -0.6, -1.55, -0.23, -1.88, -0.21, -0.53, 0.48, -0.83, -0.28, -0.26, 0.1, 0.55, 0.58, -0.57, -1.04, 0.16, 0.59, 0.52, 1.59, -0.4, -1.47, -1.0, -0.86, 0.11, -0.0, 0.43, 0.18, 0.11, 0.14, 0.05, 1.06, -0.49, 0.1, 0.84, 0.25, 0.95, -1.37, -0.38, 0.07, 0.2, 0.17, -1.36, -0.85, -0.92, 0.76, 0.34, -0.47, -0.8, 0.63], "report": "Means over 119 cells, each ± its standard error. Learned potentials melted, quenched and relaxed them, and r²SCAN relaxed their middles further.\nLeft out: 9 because the gap was under 0.2 eV.\nThreshold shift from the blank: −0.10 ± 0.07 V. Single cells scatter by 0.80 V, with quartiles of −0.68, −0.00 and +0.56 V.\nThat is a dipole of −0.03 ± 0.03 D for each added cation, counted positive where the hafnia's side is positive.\nFrom the stack with no layer, the shift would be +0.18 ± 0.08 V. The check against measurements didn't settle which zero is better. The two zeros give opposite signs here.\nFormal ionic charges on the same atoms, with no electronic screening, would give −0.68 ± 0.47 V from the blank.\nIn 3 of the cells, HSE06 at fixed atoms moves the shift by −0.02 ± 0.01 V. That isn't included.\nNo measured shift was compared for Nb.\nNo measured shift was compared for Sn.\nNb: effective coordination number 4.6, with Nb–O bonds of 1.92 Å. Of its oxygens, 20% also bind Si and 56% Hf. Its depths have a standard deviation of 1.7 Å.\nSn: effective coordination number 4.9, with Sn–O bonds of 2.02 Å. Of its oxygens, 33% also bind Si and 48% Hf. Its depths have a standard deviation of 2.1 Å.\nAgainst the stack with no layer, Si–O–Si bridges change by −1.3 ± 0.2 a cell, and oxygens on just one Si by +2.8 ± 0.4. Against the blank, whose HfO₂ itself opens about two bridges, they change by +0.8 ± 0.2 and −1.4 ± 0.4.\nCells with an O–O bond: 5.\nThickness added to the stack with no layer: +3.03 ± 0.02 Å. The melt was held 2.99 Å taller, by an assumed 41.2 Å³ for each added cation with its oxygen, so this thickness mostly repeats an input.\nGap of the whole slab: 3.86 ± 0.06 eV, against 5.10 in the blank. It is r²SCAN's mean of 2.79 eV, plus the 1.08 eV that HSE06 adds in 3 of the cells.\nIn r²SCAN the highest filled state lies 94% on O, with 38% in the two unmelted outer layers. In r²SCAN the lowest empty state lies 44% on O, 30% on Nb, 21% on Sn, with 1% in the two unmelted outer layers. A state's shares are as our DFT code divides it among the atoms, and another division would give other shares.\nEnergy to take in a cation from Nb₂O₅ (space group 15, relaxed in r²SCAN in VASP) and SnO₂ (space group 136, relaxed in r²SCAN in VASP): +0.42 ± 0.03 eV. It includes what the fast quench leaves in the glass.\nr²SCAN's root mean square force on the melted atoms was 0.23 eV/Å before it relaxed them. The largest force left in a cell has a median of 0.11 eV/Å, and is at most 3.08.", "run_times": ["melt and quench of 2 cells with the learned potential PET-MAD, 64 runs (170 atoms): 2,131 to 8,545 s each on 4 vCPUs (AMD EPYC, Intel Xeon).", "r²SCAN relaxation in our DFT code, 128 runs (170 atoms): 104 to 881 s each on 16 vCPUs (AMD EPYC, Intel Xeon).", "HSE06 single point in our DFT code, 3 runs (170 atoms): 659 to 1,040 s each on 16 vCPUs (AMD EPYC, Intel Xeon)."]}